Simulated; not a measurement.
{"material": "amorphous SiO₂/largely crystalline HfO₂ with an oxide layer of 75% Ba and 25% Rb", "family": "dipole layers between amorphous silica and largely crystalline hafnia", "design": {"dopant": "Ba", "codopant": "Rb", "share": 25}, "added_cations_1e14_per_cm2": {"Ba": 5.44, "Rb": 1.81}, "method": "Learned potentials made this structure. NEP89 quenched the two films, and PET-MAD relaxed them, and then, with every mass set to 25 u, melted the middle of the stack at 5000 K, held it at 3200 K for 4.5 ps, cooled it to 1400 K in 9 ps and then to 100 K, and relaxed it. r²SCAN at 500 eV (PAW, Γ point, dipole correction) then relaxed it for up to 12 steps, towards 0.12 eV/Å. Atoms tagged 0 stayed where the potentials put them, and those tagged 2 moved as one body. The undoped stacks' and crystalline oxides' values were calculated beforehand in the DFT code, with the same PAW files. A threshold shift is the vacuum step of a blank, which is the same stack with a layer of HfO₂, less this stack's.", "check_against_measurements": "This method missed its check: for six elements, differences between mean shifts were 0.32 V off, where 0.25 was allowed and predicting no change gives 0.44. That supports a large change's direction, and not its size. The other quantities are unchecked. No measured shift was compared for Ba. No measured shift was compared for Rb.", "limits": "There is no silicon channel, gate metal or fixed charge, and the layer was put at the interface by hand. The potentials have no explicit long-range electrostatics. PET-MAD's energies favour large dipoles more than r²SCAN's do, so it probably exaggerates differences between layers. The slab's free faces can set its gap. The melt's height is fixed by an assumed volume for each oxide, which the added thickness mostly repeats.", "note": "This is one small glass. Its step scatters from glass to glass by 0.6 to 1.2 V, depending on the layer, so only the mean of many is a prediction. A state's shares are as the DFT code divides it among the atoms, and another division would give other shares.", "zero_of_the_shifts": "The blank only adds HfO₂ to HfO₂, which should shift nothing, yet its vacuum step lies 0.26 ± 0.05 V from that of the stack with no layer, for an unknown cause. So the zero of these shifts is unsure by about that much, and those from the blank were mostly more negative than the measured ones.", "threshold_shift_of_all_cells_V": {"mean": -1.419, "standard_error": 0.091, "cells": 123, "mean_from_the_stack_with_no_layer": -1.155}, "r2SCAN": {"vacuum_step_hafnia_less_silica_eV": 1.455, "slab_gap_eV": 2.518, "highest_filled_state_shares": {"Si": 0.0, "O": 0.93, "Hf": 0.04, "Rb": 0.0, "Ba": 0.02}, "lowest_empty_state_shares": {"Si": 0.27, "O": 0.69, "Hf": 0.0, "Rb": 0.01, "Ba": 0.03}, "threshold_shift_V": -3.234, "largest_force_left_eV_per_angstrom": 0.062, "dopants": {"Ba": {"effective_coordination_number": 5.02, "oxygen_bond_angstrom": 2.68, "share_of_its_oxygens_on_Si": 0.41, "share_of_its_oxygens_on_Hf": 0.66}, "Rb": {"effective_coordination_number": 4.34, "oxygen_bond_angstrom": 2.811, "share_of_its_oxygens_on_Si": 0.67, "share_of_its_oxygens_on_Hf": 0.56}}, "Si_O_Si_bridges": 43, "oxygens_on_one_Si": 10, "O_O_bonds": 0}, "structure_from_the_learned_potentials": {"cell_angstrom": [10.5, 10.5, 30.0], "elements": "Si O O Si O O O O O O O O O O Si O O O O Si O Si O Si O O O Si O O Si O Si Si O O O O O Si O O Si Si Si Si Si O O O O O O Si Si O O O Si Si Si Si O O O O O O Si Si O O O O O Hf O O Hf Hf O O O Hf Hf O Hf O Hf O O Hf O O O O O O O O O O Hf Hf O Hf O Hf Hf Hf O O Hf O O O O O O O O Hf O O O O O O Hf O O Hf O Hf Hf O Hf O Hf Hf Hf O O O O O Rb Ba O O Ba O Ba Ba O O Ba Ba Rb", "tags": "011000001100101101111111010100100110011011101011111001101100001100000110122221121212221222111222221221211121111121112211121121211222111122212122111111111111111", "positions_angstrom": [[5.218, 5.362, 8.148], [0.49, 3.21, 12.588], [8.02, 3.995, 9.217], [4.324, 3.213, 6.259], [1.137, 1.319, 6.075], [6.629, 0.207, 6.277], [0.399, 10.289, 8.229], [4.559, 6.758, 7.589], [3.852, 7.031, 12.125], [2.779, 1.853, 13.182], [2.836, 3.386, 5.617], [2.194, 7.564, 6.805], [0.486, 8.099, 10.323], [7.838, 1.337, 8.395], [10.468, 3.008, 11.048], [8.808, 6.438, 10.066], [4.456, 1.588, 6.388], [8.908, 9.083, 9.799], [4.903, 5.793, 14.22], [5.888, 0.854, 15.045], [5.385, 5.162, 9.717], [4.061, 10.114, 9.453], [2.972, 0.795, 9.46], [5.054, 3.774, 10.522], [0.028, 6.51, 5.657], [6.502, 0.031, 16.311], [10.154, 7.907, 7.81], [9.359, 7.786, 10.798], [5.563, 3.87, 5.383], [4.366, 4.037, 7.682], [2.402, 2.311, 9.374], [4.326, 9.26, 6.436], [7.028, 4.199, 6.085], [9.211, 5.085, 9.27], [9.092, 8.044, 12.316], [3.38, 8.829, 8.801], [7.637, 2.713, 6.293], [4.765, 9.497, 10.78], [2.314, 2.528, 17.396], [1.472, 2.885, 6.354], [2.721, 4.67, 12.857], [5.935, 8.575, 12.886], [4.513, 8.59, 12.226], [0.607, 7.782, 6.487], [1.992, 3.286, 13.415], [0.201, 0.11, 6.608], [2.978, 0.315, 13.884], [5.075, 4.396, 12.014], [1.104, 2.155, 10.322], [6.94, 0.706, 13.821], [1.513, 5.031, 17.18], [1.792, 2.91, 7.945], [9.182, 0.542, 6.296], [4.15, 5.522, 12.862], [7.776, 2.479, 9.625], [9.522, 5.233, 7.706], [6.26, 2.587, 10.338], [3.596, 3.194, 10.089], [10.381, 8.952, 9.042], [7.81, 1.194, 6.793], [5.103, 0.162, 6.829], [3.623, 8.076, 7.376], [10.341, 4.419, 10.245], [8.969, 2.212, 10.797], [5.194, 0.178, 8.437], [0.514, 9.245, 5.772], [6.644, 5.122, 7.38], [0.252, 3.848, 5.88], [9.777, 5.136, 6.119], [2.465, 3.832, 16.521], [3.996, 4.436, 16.558], [8.309, 4.967, 5.397], [0.084, 1.868, 20.255], [5.38, 8.452, 22.792], [5.381, 5.733, 22.608], [1.883, 6.988, 24.19], [1.882, 5.734, 22.608], [5.595, 2.402, 15.36], [8.941, 5.897, 20.389], [5.378, 1.732, 24.181], [8.884, 6.986, 18.533], [3.628, 0.439, 24.546], [3.116, 9.422, 20.854], [7.129, 9.57, 23.078], [0.13, 4.325, 23.095], [1.877, 3.207, 22.799], [5.12, 6.278, 16.282], [7.127, 2.88, 24.615], [8.877, 1.732, 24.184], [8.88, 3.211, 22.803], [5.264, 1.586, 18.373], [5.133, 2.404, 20.309], [4.066, 4.071, 21.021], [7.129, 8.134, 24.612], [1.873, 0.484, 22.594], [8.884, 5.739, 22.614], [8.877, 0.485, 22.595], [1.882, 8.454, 22.791], [6.667, 4.88, 16.314], [0.128, 2.879, 24.617], [5.378, 0.482, 22.594], [1.792, 3.525, 14.995], [3.63, 4.322, 23.088], [1.613, 0.521, 20.429], [0.338, 9.469, 20.941], [6.964, 7.851, 18.513], [3.631, 8.136, 24.61], [2.104, 7.676, 20.716], [5.901, 3.247, 17.163], [5.386, 5.638, 20.318], [7.063, 6.916, 20.384], [3.652, 6.565, 20.53], [5.381, 6.986, 24.19], [7.253, 4.337, 21.051], [6.676, 7.603, 16.463], [3.31, 1.638, 20.206], [7.127, 0.438, 24.551], [3.633, 5.691, 24.563], [5.518, 3.988, 19.064], [0.486, 6.556, 15.098], [5.961, 9.491, 18.9], [3.631, 9.571, 23.074], [7.222, 1.634, 20.171], [10.284, 4.382, 21.107], [7.131, 5.691, 24.568], [1.813, 7.69, 18.697], [8.881, 8.457, 22.8], [1.204, 10.288, 18.647], [8.891, 2.857, 20.519], [5.38, 3.206, 22.796], [0.138, 5.692, 24.571], [1.877, 1.732, 24.182], [8.977, 4.26, 19.086], [7.113, 0.598, 18.332], [10.352, 8.68, 18.865], [0.113, 8.467, 16.875], [0.132, 9.573, 23.076], [0.125, 0.438, 24.551], [8.883, 6.989, 24.196], [1.557, 7.038, 16.691], [7.13, 4.325, 23.093], [0.1, 7.027, 20.433], [3.628, 2.88, 24.612], [0.135, 8.135, 24.61], [1.647, 10.312, 14.564], [5.371, 6.54, 18.382], [7.177, 3.816, 13.716], [1.87, 4.01, 19.676], [3.314, 9.574, 12.775], [3.41, 7.449, 16.129], [9.183, 5.037, 16.753], [4.337, 0.281, 14.787], [7.219, 10.276, 11.591], [3.68, 10.017, 17.732], [8.559, 9.648, 18.442], [7.695, 2.333, 17.366], [8.147, 8.839, 15.025], [1.22, 7.932, 13.285], [0.16, 1.089, 16.55]]}, "structure_after_r2SCAN": {"cell_angstrom": [10.5, 10.5, 30.0], "elements": "Si O O Si O O O O O O O O O O Si O O O O Si O Si O Si O O O Si O O Si O Si Si O O O O O Si O O Si Si Si Si Si O O O O O O Si Si O O O Si Si Si Si O O O O O O Si Si O O O O O Hf O O Hf Hf O O O Hf Hf O Hf O Hf O O Hf O O O O O O O O O O Hf Hf O Hf O Hf Hf Hf O O Hf O O O O O O O O Hf O O O O O O Hf O O Hf O Hf Hf O Hf O Hf Hf Hf O O O O O Rb Ba O O Ba O Ba Ba O O Ba Ba Rb", "tags": "011000001100101101111111010100100110011011101011111001101100001100000110122221121212221222111222221221211121111121112211121121211222111122212122111111111111111", "positions_angstrom": [[5.218, 5.362, 8.148], [0.211, 3.117, 12.538], [7.943, 3.982, 9.192], [4.324, 3.213, 6.259], [1.137, 1.319, 6.075], [6.629, 0.207, 6.277], [0.399, 10.289, 8.229], [4.559, 6.758, 7.589], [3.572, 6.961, 12.031], [2.43, 1.757, 13.155], [2.836, 3.386, 5.617], [2.194, 7.564, 6.805], [0.417, 8.091, 10.333], [7.838, 1.337, 8.395], [10.317, 2.944, 10.99], [8.742, 6.447, 10.009], [4.456, 1.588, 6.388], [8.872, 9.105, 9.723], [4.37, 5.764, 14.253], [5.276, 0.739, 15.095], [5.333, 5.167, 9.718], [4.038, 10.13, 9.461], [2.942, 0.804, 9.423], [4.935, 3.793, 10.526], [0.028, 6.51, 5.657], [5.871, -0.076, 16.36], [10.154, 7.907, 7.81], [9.258, 7.817, 10.744], [5.563, 3.87, 5.383], [4.366, 4.037, 7.682], [2.324, 2.298, 9.389], [4.326, 9.26, 6.436], [7.028, 4.199, 6.085], [9.138, 5.072, 9.258], [8.901, 8.071, 12.24], [3.38, 8.829, 8.801], [7.637, 2.713, 6.293], [4.644, 9.522, 10.826], [1.482, 2.404, 17.363], [1.472, 2.885, 6.354], [2.414, 4.553, 12.8], [5.586, 8.488, 12.958], [4.208, 8.54, 12.215], [0.607, 7.782, 6.487], [1.659, 3.191, 13.395], [0.201, 0.11, 6.608], [2.515, 0.184, 13.781], [4.839, 4.411, 12.012], [0.992, 2.117, 10.276], [6.386, 0.718, 13.909], [0.679, 4.885, 17.13], [1.792, 2.91, 7.945], [9.182, 0.542, 6.296], [3.802, 5.472, 12.82], [7.666, 2.473, 9.62], [9.522, 5.233, 7.706], [6.141, 2.616, 10.309], [3.483, 3.224, 10.074], [10.381, 8.952, 9.042], [7.81, 1.194, 6.793], [5.103, 0.162, 6.829], [3.623, 8.076, 7.376], [10.254, 4.373, 10.206], [8.836, 2.169, 10.764], [5.194, 0.178, 8.437], [0.514, 9.245, 5.772], [6.644, 5.122, 7.38], [0.252, 3.848, 5.88], [9.777, 5.136, 6.119], [1.699, 3.721, 16.522], [3.212, 4.332, 16.584], [8.309, 4.967, 5.397], [-0.861, 1.728, 20.279], [4.4, 8.283, 22.825], [4.401, 5.564, 22.641], [0.903, 6.818, 24.222], [0.902, 5.565, 22.641], [4.839, 2.261, 15.404], [7.995, 5.758, 20.452], [4.398, 1.563, 24.214], [7.987, 6.857, 18.552], [2.648, 0.27, 24.579], [2.138, 9.243, 20.884], [6.149, 9.401, 23.111], [-0.85, 4.156, 23.128], [0.897, 3.038, 22.832], [4.306, 6.197, 16.345], [6.146, 2.71, 24.648], [7.896, 1.563, 24.217], [7.899, 3.041, 22.836], [4.395, 1.449, 18.368], [4.195, 2.255, 20.342], [3.105, 3.898, 21.041], [6.149, 7.965, 24.645], [0.893, 0.314, 22.628], [7.904, 5.569, 22.647], [7.896, 0.316, 22.628], [0.902, 8.285, 22.824], [5.837, 4.798, 16.437], [-0.853, 2.71, 24.65], [4.398, 0.312, 22.627], [1.262, 3.451, 14.921], [2.649, 4.153, 23.121], [0.667, 0.381, 20.481], [-0.637, 9.322, 20.939], [6.058, 7.732, 18.584], [2.651, 7.966, 24.643], [1.145, 7.482, 20.791], [5.03, 3.137, 17.223], [4.436, 5.483, 20.363], [6.122, 6.766, 20.42], [2.683, 6.378, 20.541], [4.4, 6.817, 24.224], [6.276, 4.178, 21.082], [5.792, 7.544, 16.534], [2.381, 1.459, 20.19], [6.146, 0.268, 24.584], [2.653, 5.521, 24.596], [4.559, 3.851, 19.097], [-0.432, 6.532, 15.124], [5.081, 9.39, 18.971], [2.65, 9.401, 23.107], [6.28, 1.498, 20.224], [9.329, 4.226, 21.144], [6.15, 5.522, 24.601], [0.843, 7.486, 18.741], [7.9, 8.288, 22.833], [0.305, 10.156, 18.686], [7.94, 2.711, 20.589], [4.4, 3.037, 22.829], [-0.842, 5.522, 24.604], [0.896, 1.563, 24.215], [8.033, 4.138, 19.162], [6.257, 0.478, 18.38], [9.444, 8.548, 18.942], [-0.723, 8.431, 16.907], [-0.849, 9.403, 23.109], [-0.855, 0.268, 24.584], [7.902, 6.82, 24.229], [0.662, 6.917, 16.742], [6.149, 4.155, 23.126], [-0.846, 6.866, 20.505], [2.647, 2.711, 24.645], [-0.846, 7.966, 24.643], [1.124, 10.195, 14.348], [4.439, 6.442, 18.416], [6.603, 3.65, 13.951], [0.924, 3.864, 19.715], [2.932, 9.482, 12.643], [2.475, 7.278, 16.04], [8.326, 4.753, 16.885], [3.795, 0.053, 14.765], [7.092, 10.153, 11.877], [2.794, 9.936, 17.856], [7.665, 9.49, 18.448], [6.848, 2.258, 17.465], [7.676, 8.581, 15.39], [0.916, 7.707, 13.437], [-0.547, 0.877, 16.462]]}, "run_times": ["melt and quench of 2 cells with the learned potential PET-MAD, 64 runs (159 atoms): 1,761 to 6,635 s each on 4 vCPUs (AMD EPYC, Intel Xeon).", "r²SCAN relaxation, 123 runs (159 atoms): 126 to 4,817 s each on 16 vCPUs (AMD EPYC, Intel Xeon).", "HSE06 single point, 4 runs (159 atoms): 655 to 1,001 s each on 16 vCPUs (Intel Xeon)."]}